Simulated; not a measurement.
{"formula": "CaCo3(CO3)4", "space_group": "P1", "property": "magnetic ordering temperature, exchange couplings and magnons", "method": {"name": "r²SCAN+U (U = 2.3 eV on Co) fit to collinear orders' energies, with a classical Monte Carlo", "program": "The DFT code and UppASD 6.0.2", "known_error": "On oxides and fluorides with a U it was mostly too low, and came within a quarter of the measured ordering temperature for 7 of 9 in our first test but only 1 of 11 in a second, where it gave 0.1 to 2 times the measured one, and it was far too high for a ferromagnetic iodide."}, "notes": ["These values belong to the calculated collinear order, which may well not be the real one, and another order would have others.", "The couplings are from the energies of collinear orders, with the relaxed crystal held. 57 runs were made, in cells of up to 80 atoms. The k-meshes have 12 to 24 points.", "The model leaves out anisotropy, which can hold a collinear order against a small gain.", "The Curie–Weiss temperature is much rougher than an ordering temperature, and can have the wrong sign where couplings compete.", "A coupling's neighbours are the number of such pairs that an atom of its first site has, on average.", "With the same couplings, quantum spins S would have mean-field and Curie–Weiss temperatures (S + 1)/S times as large as these classical ones.", "With a U the couplings and magnons may still be too strong. Classical spins order too low, which can hide that in the temperature.", "An element's sites are numbered as they come in the structure.", "The remaining notes are on the crystal's structure and ground state.", "In our tests on oxides, the gap in r²SCAN with a U missed measured ones by 0.5 eV on average, and was about as often too wide as too narrow.", "r²SCAN+U can choose the wrong magnetic order, or give one to a crystal that really has none.", "With a U, an order of the d orbitals can distort a crystal far more than it really does."], "caution": "Some of these results are doubtful; see the notes after them.", "structure": {"cell": {"a": 6.097, "b": 6.099, "c": 6.099, "alpha": 102.13, "beta": 102.98, "gamma": 103.73}, "sites": [["Ca", "1a", 0, 0, 0], ["Co", "1a", 0.4586, 0.0072, 0.5389], ["Co", "1a", 0.5341, 0.4643, 0.9921], ["Co", "1a", 0.993, 0.5451, 0.4528], ["C", "1a", 0.0398, 0.5043, 0.9533], ["C", "1a", 0.4959, 0.5068, 0.4949], ["C", "1a", 0.4958, 0.9615, 0.0381], ["C", "1a", 0.9527, 0.0473, 0.4951], ["O", "1a", 0.0276, 0.6263, 0.8061], ["O", "1a", 0.0863, 0.912, 0.4891], ["O", "1a", 0.1827, 0.3816, 0.9748], ["O", "1a", 0.3616, 0.64, 0.4964], ["O", "1a", 0.3785, 0.9779, 0.1873], ["O", "1a", 0.4901, 0.0962, 0.9011], ["O", "1a", 0.4976, 0.3708, 0.6302], ["O", "1a", 0.6169, 0.8173, 0.0183], ["O", "1a", 0.6291, 0.5092, 0.3589], ["O", "1a", 0.8118, 0.0292, 0.622], ["O", "1a", 0.9027, 0.5081, 0.0864], ["O", "1a", 0.9663, 0.1936, 0.3721]], "relaxed_in": "r²SCAN+U (U = 2.3 eV on Co)", "starting_structure": "a calculated one from the Alexandria database"}, "values": {"neel_temperature_K": null, "mean_field_temperature_K": null, "curie_weiss_temperature_K": -12, "model_keeps_the_order": false, "magnon_bandwidth_meV": null, "mean_spins_with_what_they_induce_μB": {"Co3": 3.0, "Co2": 3.0, "Co1": 3.0}, "chief_couplings": [{"pair": "Co3–Co1", "distance_Å": 3.34, "neighbours": 1, "spins": "opposed", "J_meV": -1.38}, {"pair": "Co3–Co1", "distance_Å": 4.25, "neighbours": 1, "spins": "opposed", "J_meV": -0.25}, {"pair": "Co3–Co1", "distance_Å": 4.83, "neighbours": 1, "spins": "opposed", "J_meV": -0.32}, {"pair": "Co3–Co1", "distance_Å": 4.85, "neighbours": 1, "spins": "opposed", "J_meV": -0.39}, {"pair": "Co3–Co1", "distance_Å": 6.31, "neighbours": 1, "spins": "parallel", "J_meV": -0.02}, {"pair": "Co3–Co2", "distance_Å": 3.35, "neighbours": 1, "spins": "opposed", "J_meV": -0.68}, {"pair": "Co3–Co2", "distance_Å": 4.3, "neighbours": 1, "spins": "parallel", "J_meV": -0.2}, {"pair": "Co3–Co2", "distance_Å": 4.8, "neighbours": 1, "spins": "parallel", "J_meV": -0.56}, {"pair": "Co3–Co2", "distance_Å": 4.83, "neighbours": 1, "spins": "opposed", "J_meV": 0.04}, {"pair": "Co2–Co1", "distance_Å": 3.35, "neighbours": 1, "spins": "opposed", "J_meV": -1.02}, {"pair": "Co2–Co1", "distance_Å": 4.37, "neighbours": 1, "spins": "parallel", "J_meV": -0.19}, {"pair": "Co2–Co1", "distance_Å": 4.78, "neighbours": 1, "spins": "opposed", "J_meV": -0.05}, {"pair": "Co2–Co1", "distance_Å": 4.8, "neighbours": 1, "spins": "parallel", "J_meV": -0.13}, {"pair": "Co3–Co3", "distance_Å": 6.1, "neighbours": 2, "spins": "opposed", "J_meV": -0.28}, {"pair": "Co3–Co3", "distance_Å": 6.1, "neighbours": 2, "spins": "parallel", "J_meV": 0.26}, {"pair": "Co3–Co3", "distance_Å": 6.1, "neighbours": 2, "spins": "parallel", "J_meV": 0.2}, {"pair": "Co2–Co2", "distance_Å": 6.1, "neighbours": 2, "spins": "parallel", "J_meV": -0.26}, {"pair": "Co2–Co2", "distance_Å": 6.1, "neighbours": 2, "spins": "opposed", "J_meV": 0.26}, {"pair": "Co2–Co2", "distance_Å": 6.1, "neighbours": 2, "spins": "parallel", "J_meV": 0.19}, {"pair": "Co1–Co1", "distance_Å": 6.1, "neighbours": 2, "spins": "opposed", "J_meV": -0.37}, {"pair": "Co1–Co1", "distance_Å": 6.1, "neighbours": 2, "spins": "parallel", "J_meV": 0.26}, {"pair": "Co1–Co1", "distance_Å": 6.1, "neighbours": 2, "spins": "parallel", "J_meV": 0.22}]}, "ground_state": {"method": "r²SCAN+U", "program": "dft", "energy_above_hull_meV_per_atom": 23, "magnetic_order": "antiferromagnetic", "kind_of_order_is_decided_in_this_method": false}, "notes_on_the_results": {"notes": ["Some of its fitted couplings may be false, so none of these values can be relied on.", "They are fitted to E = −Σ J e·e over pairs of unit vectors, so a positive J favours parallel spins. There are 33 couplings, out to 7.3 Å, which take in those of longer bonds. Of the couplings, 11 are too small to tell from none, and taken as none. The fit misses the energies by 0.02 meV per spin, where those energies span 3.0 meV per spin.", "All of one atom's couplings add up to: Co3 +3.68, Co2 −0.01, Co1 +4.79 meV. In such a sum each counts as positive where it favours this order. In the model, parallel spins lie 3.0 meV per spin above this order, with the structure held.", "Cooled in UppASD, the model ends in a spiral or canted state, 0.29 meV per spin below this order. That gain is 17.0% of the cooled state's energy. In that state the Co2–Co1 pairs at 3.35 Å that are opposed in this order have a mean cosine of −0.46, and the Co3–Co2 pairs at 4.80 Å that are parallel in this order have a mean cosine of −0.17.", "In a classical Monte Carlo (UppASD) the cooled state orders at 9.7 K, against 15 K in mean field. Since that state isn't the collinear order that was calculated, neither of its temperatures is given as a value.", "The fit has strong couplings of opposite signs at about 6.1 Å. They may stand in for a longer bond that it lacks, in which case its ordering temperature and magnons may be far off.", "The remaining notes are on the crystal's structure and ground state.", "The crystal's relaxation began in space group R32 with 20 atoms in the primitive cell, and didn't keep that symmetry.", "The magnetic order is undecided, since the lowest states are too close to rank with confidence.", "The gap depends on the order: in r²SCAN+U and on the same k-points, another state, with a net moment of 3.0 μB per formula unit, has a gap that is 0.16 eV narrower."]}, "run_times": {"this_property": ["r²SCAN+U single point, 57 runs (spin-polarised): from 24 s (40 atoms, 24 k-points) to 1.9 min (80 atoms, 12 k-points) on 16 vCPUs, summing to 54 min.", "UppASD, classical Heisenberg Monte Carlo temperature scan with the model's ground state (6 spins and 44 couplings per cell, supercells of some thousands of spins): 25 s on 16 vCPUs (Intel Xeon).", "Together these used 15 vCPU-hours."]}}